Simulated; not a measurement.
{"formula": "Cs2MnBr4", "space_group": "Pnma", "property": "magnetic ground state among collinear orders", "method": {"name": "r²SCAN+U+rVV10 (U = 1.7 eV on Mn)", "program": "dft", "known_error": "On oxides and halides with a U in our tests, it told rightly whether a magnet has a net moment or is an antiferromagnet in 158 of 184, missed measured ordered moments by 0.3 μB on average, and gave an order to 10 of 11 that really have none. Its competing phases and elements may have used one too. Put on one zero, their energies agreed within 0.13 meV per atom in nine of ten, but about one magnetic run in fifty ended in another state."}, "notes": ["The moments are spins alone, and a site's is that within a sphere whose radius is about 0.4 of its atom's shortest bond.", "A label such as Br3 counts that element's sites, in the structure's order.", "A real form can lie above another if it is made at high pressure or temperature. DFT can also misrank two forms, as r²SCAN puts rutile above anatase, and hcp Co above bcc.", "In our tests on five chlorides and bromides, the gap in r²SCAN with a U was up to 1.5 eV too narrow."], "caution": "Some of these results are doubtful; see the notes after them.", "structure": {"cell": {"a": 10.223, "b": 7.71, "c": 13.523}, "sites": [["Cs", "4c", 0.0232, 0.25, 0.1684], ["Cs", "4c", 0.3709, 0.25, 0.9056], ["Mn", "4c", 0.2704, 0.25, 0.5775], ["Br", "4c", 0.0129, 0.25, 0.8984], ["Br", "4c", 0.1838, 0.25, 0.4045], ["Br", "8d", 0.1706, 0.5101, 0.6556]], "relaxed_in": "r²SCAN+U+rVV10 (U = 1.7 eV on Mn)", "starting_structure": "a measured one from the Crystallography Open Database"}, "values": {"magnetic_order": "antiferromagnetic", "kind_of_order_is_decided_in_this_method": true, "net_moment_μB_per_formula_unit": 0.0, "site_moments_μB": {"Mn": [4.38, -4.38], "Br3": [0.03, -0.03]}, "list_of_orders": [{"order": "spins opposed in half of the Mn–Mn pairs at 6.43 Å and all at 6.92 Å", "energy_meV_per_magnetic_atom": -0.8}, {"order": "spins opposed in half of the Mn–Mn pairs at 6.43 Å and half at 6.92 Å", "energy_meV_per_magnetic_atom": -0.8}, {"order": "spins opposed in half of the Mn–Mn pairs at 6.43 Å and none at 6.92 Å", "energy_meV_per_magnetic_atom": -0.8}, {"order": "the ground state's order (spins opposed in all of the Mn–Mn pairs at 6.43 Å and none at 6.92 Å)", "energy_meV_per_magnetic_atom": -0.8}, {"order": "parallel spins", "energy_meV_per_magnetic_atom": 0}]}, "ground_state": {"method": "r²SCAN+U+rVV10", "program": "dft", "energy_above_hull_meV_per_atom": 23}, "notes_on_the_results": {"notes": ["By their coarse meshes of k-points, the list's energies can be several meV off.", "The lowest orders that were compared lie within 1 meV per magnetic atom of each other, so in this method the crystal would order only below about 10 K, if at all, unless other pairs of spins couple more strongly.", "Another structure of this formula, one built by analogy in space group I4/mmm, lies 12 meV per atom below the crystal.", "Spins are opposed in all of the Mn–Mn pairs at 6.43 Å and in none at 6.92 Å. The spins form alternating (010) layers, 3.9 Å apart. With its spins parallel, the net moment is 5.00 μB per formula unit, which counts the spin outside the spheres too.", "This is the lowest state found from nine collinear starts. The list's distances and energies, per Mn, are from rougher runs with fewer k-points, on the structure relaxed from parallel spins. With the full k-points, and relaxed only where that promised a gain, this state lies 0.8 meV per Mn below parallel spins. Relaxing this order promised next to no gain, so its structure is the one to which the parallel start relaxed. The list leaves out further states, from −0.6 up."]}}